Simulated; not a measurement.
{"formula": "Sc4NCl5", "space_group": "C2/m", "property": "electric field gradients and quadrupole couplings", "method": {"name": "r²SCAN", "program": "dft", "known_error": "These runs use's own PAW data, which differ from the ground state's."}, "notes": ["The gradients are for atoms at rest. Vzz is the tensor's principal value of largest size. A coupling is the size of eQVzz/h, for the isotope's tabulated quadrupole moment Q (Stone, IAEA, INDC(NDS)-0833, 2021). A site's number counts its element's sites in the structure's order."], "caution": "Some of these results are doubtful; see the notes after them.", "structure": {"cell": {"a": 15.893, "b": 3.446, "c": 7.219, "beta": 103.37}, "sites": [["Sc", "4i", 0.1385, 0, 0.074], ["Sc", "4i", 0.4994, 0, 0.202], ["N", "2a", 0, 0, 0], ["Cl", "2c", 0, 0, 0.5], ["Cl", "4i", 0.3309, 0, 0.1674], ["Cl", "4i", 0.3366, 0, 0.6614]], "relaxed_in": "r²SCAN", "starting_structure": "a calculated one from the Open Quantum Materials Database"}, "values": {"sites": {"Sc1": {"Vzz_1e21_V_per_m2": 0.89, "asymmetry": 0.07, "isotope": "45Sc", "quadrupole_coupling_size_MHz": 4.72, "highest_NQR_line_MHz": 1.01}, "Sc2": {"Vzz_1e21_V_per_m2": 1.24, "asymmetry": 0.42, "isotope": "45Sc", "quadrupole_coupling_size_MHz": 6.6, "highest_NQR_line_MHz": 1.39}, "N": {"Vzz_1e21_V_per_m2": -1.42, "asymmetry": 0.16, "isotope": "14N", "quadrupole_coupling_size_MHz": 0.701, "highest_NQR_line_MHz": 0.553}, "Cl1": {"Vzz_1e21_V_per_m2": -9.49, "asymmetry": 0.66, "Vzz_axis": "at 89° to its shortest bond (to Sc)", "isotope": "35Cl", "quadrupole_coupling_size_MHz": 18.7, "highest_NQR_line_MHz": 10.0}, "Cl2": {"Vzz_1e21_V_per_m2": 4.41, "asymmetry": 0.17, "Vzz_axis": "along a (towards a neighbouring Sc)", "isotope": "35Cl", "quadrupole_coupling_size_MHz": 8.72, "highest_NQR_line_MHz": 4.38}, "Cl3": {"Vzz_1e21_V_per_m2": 2.0, "asymmetry": 0.58, "Vzz_axis": "at 60° to its shortest bond (to Sc)", "isotope": "35Cl", "quadrupole_coupling_size_MHz": 3.95, "highest_NQR_line_MHz": 2.08}}}, "ground_state": {"method": "r²SCAN", "program": "dft", "energy_above_hull_meV_per_atom": 25, "magnetic_order": "none"}, "notes_on_the_results": {"notes": ["By Löwdin's projections in the DFT code, Cl1's p orbital along the axis of Vzz holds 1.94 electrons, and the two across it 1.81 each on average; Cl2's p orbital along the axis of Vzz holds 1.79 electrons, and the two across it 1.84 each on average; Cl3's p orbital along the axis of Vzz holds 1.79 electrons, and the two across it 1.82 each on average. These counts move charge from anions to cations, so they compare only between sites with like neighbours, and to about 0.03 electron. In our tests an imbalance of under 0.2 electron followed the gradient poorly.", "At Sc1, Sc2 and N, a coarser mesh of k-points may change the gradient by up to a quarter, or by 0.04 × 10²¹ V/m² where it is small.", "The remaining notes are on the crystal's structure and ground state.", "The ground state's bands, in r²SCAN, touch or overlap only slightly, and that functional can close a real gap."]}, "run_times": {"this_property": ["r²SCAN single point with electric field gradients (10 atoms, 2,304 k-points): 39 s on 16 vCPUs (Intel Xeon).", "r²SCAN single point with electric field gradients on a coarser k-mesh as a check (10 atoms, 972 k-points): 2.0 min on 4 vCPUs (Intel Xeon).", "r²SCAN single point (10 atoms, 525 k-points): 14 s on 16 vCPUs (Intel Xeon).", "Together these used 22 vCPU-minutes."]}}